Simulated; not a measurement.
{"formula": "C8H6Cl2O4", "space_group": "Pnma", "property": "point defect", "of": {"defect": "Cl vacancy"}, "method": {"name": "HSE06 supercell at one k-point, with the atoms held where r²SCAN+rVV10 left them after a search in PBEsol, and corrected for its size", "program": "VASP 6.6.1, with our DFT code for the band gap and the permittivities, and pydefect 0.10.1 for the correction", "known_error": "Seven anion vacancies' levels were 0.5 eV from measured ones on average."}, "notes": ["Charges from +3 to −1 were calculated, in a supercell of 160 atoms whose images lie 10.8 Å apart. There, at one mean-value k-point, away from Γ, VASP relaxed eight defect structures with PBEsol, and then, with r²SCAN+rVV10, the best at each charge that the defect held. A relaxation stops, often at its first step in the second functional, once it is predicted to gain under 4 meV more in the first or 8 meV in the second, and that gain is counted. One that runs out of steps may have up to 50 meV left. The size correction (after Kumagai and Oba) uses a static permittivity of 3.5 to 4.0 by axis."], "caution": "Some of these results are doubtful; see the notes after them.", "structure": {"cell": {"a": 9.891, "b": 15.994, "c": 5.403}, "sites": [["C", "4c", 0.1103, 0.25, 0.1661], ["C", "4c", 0.2841, 0.25, 0.7395], ["C", "8d", 0.0112, 0.59, 0.7069], ["C", "8d", 0.1429, 0.1701, 0.036], ["C", "8d", 0.2312, 0.1719, 0.8436], ["H", "8d", 0.0261, 0.0997, 0.48], ["H", "8d", 0.0478, 0.5265, 0.7313], ["H", "8d", 0.0904, 0.6346, 0.7514], ["O", "4c", 0.0667, 0.25, 0.3763], ["O", "4c", 0.3648, 0.25, 0.567], ["O", "8d", 0.099, 0.0971, 0.1185], ["Cl", "8d", 0.2163, 0.5804, 0.2094]], "relaxed_in": "r²SCAN+rVV10", "starting_structure": "a measured one from the Crystallography Open Database"}, "values": {"stable_charges": null, "transition_levels": null}, "ground_state": {"method": "r²SCAN+rVV10", "program": "our DFT code", "energy_above_hull_meV_per_atom": 367, "magnetic_order": "none"}, "notes_on_the_results": {"notes": ["VASP then ran HSE06 on three of the defect's structures and on the perfect cell, with the atoms held. Those are the states that were stable in r²SCAN or might become so, and the hybrid hasn't tested any other charge. The valence-band top is the perfect cell's highest level, moved by r²SCAN's step from its k-point to the true top, and the gap of 1.9 eV is HSE06's by our DFT code.", "Its levels in HSE06 aren't settled, since not every run finished soundly.", "Counting from the valence-band top, the study from r²SCAN+rVV10's energies, in the same gap, has no level in the gap.", "These further numbers aren't settled. By HSE06's own states, at 0 and −1, the charge is 0 throughout the gap.", "The remaining notes are on the crystal's structure and ground state.", "Its volume ends 6% smaller than in the measured structure from which it began. The calculation leaves out thermal and zero-point expansion.", "In our tests on crystals of molecules, so narrow a gap in r²SCAN+rVV10 was typically 25 to 40% narrower than HSE06's, which may itself be too narrow."]}, "run_times": {"this_property": ["Our DFT code, r²SCAN single point, 2 runs (80 atoms): 6 s (12 k-points) and 40 s (48 k-points) on 16 vCPUs.", "Our DFT code, r²SCAN single point with band energies, 4 runs (80 atoms): from 13 s (30 k-points, bands at 4 k-points) to 50 s (12 k-points, bands at 39 k-points) on 16 vCPUs, summing to 92 s.", "Our DFT code, HSE06 single point with band energies (80 atoms, 8 k-points, bands at 1 k-point): 2.1 min on 32 vCPUs (Intel Xeon).", "Our DFT code, r²SCAN DFPT Γ-point phonons, permittivity and Born charges with their ground state (80 atoms, 24 k-points, further k-points of its own for the field's response): 24 min on 16 vCPUs (Intel Xeon).", "pydefect, finite-size charge corrections, 8 runs: 2 to 4 s each on 4 vCPUs, summing to 23 s.", "Its runs, timed or not, include those on the perfect crystal, and the semilocal search for the defect's structures."]}}